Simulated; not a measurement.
{"formula": "Ba8AgZn2", "space_group": "C2/m", "property": "magnetic ground state among collinear orders", "method": {"name": "r²SCAN", "program": "dft", "known_error": "On metals with no moment on V to Ni or in an f shell in our tests, it told rightly whether a magnet has a net moment or is an antiferromagnet in 4 of 7, gave moments to 7 of 18 that have no magnetic order, and made weak magnets' moments several times too large. Its competing phases and elements may have used any of our builds. Put on one zero, their energies agreed within 0.13 meV per atom in nine of ten, but about one magnetic run in fifty ended in another state."}, "notes": ["The moments are spins alone, and a site's is that within a sphere whose radius is about 0.4 of its atom's shortest bond.", "A label such as Ba2 counts that element's sites, in the structure's order.", "r²SCAN can give a metal moments that are too large, or that the real one lacks, and can choose the wrong order."], "caution": "Some of these results are doubtful; see the notes after them.", "structure": {"cell": {"a": 21.391, "b": 5.871, "c": 8.076, "beta": 102.93}, "sites": [["Ba", "4i", 0.0915, 0, 0.4289], ["Ba", "4i", 0.167, 0, 0.9712], ["Ba", "4i", 0.2882, 0, 0.6668], ["Ba", "4i", 0.4577, 0, 0.1974], ["Ag", "2a", 0, 0, 0], ["Zn", "4i", 0.3074, 0, 0.269]], "relaxed_in": "r²SCAN", "starting_structure": "a calculated one from the Alexandria database"}, "values": {"magnetic_order": "ferromagnetic", "kind_of_order_is_decided_in_this_method": false, "net_moment_μB_per_formula_unit": 0.89, "magnetisation_T": 0.021, "site_moments_μB": {"Ba2": 0.03, "Ba3": 0.06, "Zn": 0.05}, "spin_polarisation_at_fermi_level_percent": -11, "list_of_orders": [{"order": "parallel spins", "energy_meV_per_magnetic_atom": 0}, {"order": "no moments", "energy_meV_per_magnetic_atom": 29}]}, "ground_state": {"method": "r²SCAN", "program": "dft", "energy_above_hull_meV_per_atom": 50}, "notes_on_the_results": {"notes": ["By their coarse meshes of k-points, the list's energies can be several meV off.", "The polarisation is averaged over about 0.1 eV, and is negative since it favours the minority spin.", "The magnetic order is undecided, since no order with opposed spins was tried. The values are for parallel spins.", "This is the lowest state found from two collinear starts. The list's distances and energies, per Zn, are from rougher runs with fewer k-points, on the structure relaxed from parallel spins. With the two compared states relaxed and with the full k-points, the best other state lies 19.4 meV per Zn higher. Most of the moment lies outside the spheres of the atoms that count as magnetic, so these energies aren't couplings between those atoms' spins."]}}